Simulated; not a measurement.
{"formula": "Mg4GaBi2", "space_group": "P1", "property": "relaxed structure and formation energy", "method": {"name": "r²SCAN", "program": "our DFT code", "known_error": "On compounds other than oxides and halides in our tests, it missed measured formation enthalpies by 0.06 eV per atom and volumes by 1.6% on average. Its competing phases and elements may have used any of our builds. Put on one zero, their energies agreed within 0.13 meV per atom in nine of ten, but about one magnetic run in fifty ended in another state."}, "notes": ["DFT took every step of the relaxation. No distortion of lower symmetry was looked for, except any that an order of spins or orbitals brings, so the crystal may be unstable against one.", "The values with spin–orbit coupling rest on a further run, with no atom moved. All the others leave it out. In our tests on six compounds, our DFT code and VASP differed by 0.01 eV per atom on average in the coupling's effect on the formation energy.", "The hull is built from a list of measured and predicted phases of these elements, in the same method. Most of those were relaxed by a learned potential and then loosely by DFT, which in a few left the potential's cell as it was.", "Without spin–orbit coupling, which lowers free atoms of Tl, Pb, Bi and Po, the cohesive energy is too high.", "The states at the Fermi level are averaged over about 0.1 eV.", "A label such as Mg1 counts that element's sites, in the structure's order.", "The formation energy is relative to hcp Mg, α-Ga and rhombohedral Bi.", "Our list of phases has no other structure of this formula, so none was compared."], "caution": "Some of these results are doubtful; see the notes after them.", "structure": {"cell": {"a": 6.565, "b": 7.532, "c": 8, "alpha": 110.78, "beta": 97.96, "gamma": 105.23}, "sites": [["Mg", "1a", 0, 0, 0], ["Mg", "1a", 0.0011, 0.2816, 0.3892], ["Mg", "1a", 0.0615, 0.7785, 0.3481], ["Mg", "1a", 0.2486, 0.6823, 0.9789], ["Mg", "1a", 0.4334, 0.5138, 0.2515], ["Mg", "1a", 0.5597, 0.1109, 0.9736], ["Mg", "1a", 0.6834, 0.5343, 0.9157], ["Mg", "1a", 0.7563, -0.0015, 0.5792], ["Ga", "1a", 0.7072, 0.8752, 0.2047], ["Ga", "1a", 0.9725, 0.3894, 0.0762], ["Bi", "1a", 0.2144, 0.2484, 0.7983], ["Bi", "1a", 0.4115, 0.7125, 0.6472], ["Bi", "1a", 0.4098, 0.1062, 0.3078], ["Bi", "1a", 0.8856, 0.6341, 0.6302]], "relaxed_in": "r²SCAN", "before_relaxation": {"source": "a calculated one from the Alexandria database", "space_group": "P1", "cell": {"a": 6.684, "b": 7.603, "c": 7.962, "alpha": 111.57, "beta": 99.11, "gamma": 104.48}, "sites": [["Mg", "1a", 0, 0, 0], ["Mg", "1a", 0.009, 0.2794, 0.3965], ["Mg", "1a", 0.0712, 0.7977, 0.3579], ["Mg", "1a", 0.243, 0.6827, 0.9796], ["Mg", "1a", 0.4565, 0.5214, 0.248], ["Mg", "1a", 0.5676, 0.1125, 0.9762], ["Mg", "1a", 0.6845, 0.5248, 0.9019], ["Mg", "1a", 0.7396, 0.0179, 0.5902], ["Ga", "1a", 0.7063, 0.8746, 0.1991], ["Ga", "1a", 0.9803, 0.3939, 0.0812], ["Bi", "1a", 0.2157, 0.2407, 0.7887], ["Bi", "1a", 0.4087, 0.7041, 0.6438], ["Bi", "1a", 0.4223, 0.1212, 0.3196], ["Bi", "1a", 0.8863, 0.6381, 0.6225]]}}, "values": {"formation_energy_eV_per_atom": -0.137, "energy_above_hull_meV_per_atom": 144, "cohesive_energy_eV_per_atom": 2.17, "band_gap_eV": 0.0, "states_at_fermi_level_per_eV_per_atom": 0.16, "unenhanced_sommerfeld_coefficient_mJ_per_K2_per_mol_of_atoms": 0.37, "density_g_per_cm3": 5.63, "volume_Å3_per_atom": 24.63, "magnetic_order": "none", "formation_energy_with_spin_orbit_eV_per_atom": -0.123, "band_gap_with_spin_orbit_eV": 0.0, "states_at_fermi_level_with_spin_orbit_per_eV_per_atom": 0.15, "dimensions_of_bonding": 3, "is_polar": true, "nearest_neighbours_Å": {"Mg–Ga": 2.73, "Mg–Bi": 2.94, "Ga–Bi": 2.95}, "neighbours": {"Mg1": "2 Ga at 2.84 and 2.88 Å, 3 Bi (1 at 3.07, 1 at 3.08 and 1 at 3.10 Å) and 6 Mg at 3.08 to 3.60 Å", "Mg2": "2 Ga at 2.86 and 2.89 Å, 5 Bi at 3.03 to 3.64 Å and 3 Mg (1 at 3.08, 1 at 3.26 and 1 at 3.46 Å)", "Mg3": "2 Ga at 2.81 and 2.83 Å, 3 Bi (1 at 3.04, 1 at 3.07 and 1 at 3.34 Å) and 4 Mg at 3.27 to 3.54 Å [1 more Bi at 3.82 Å]", "Mg4 and Mg5": "2 Ga at 2.88 to 3.02 Å, 4 Bi at 3.00 to 3.60 Å and 6 Mg at 3.14 to 3.54 Å", "Mg6": "2 Ga at 2.76 and 3.20 Å, 3 Bi (1 at 2.98, 1 at 3.00 and 1 at 3.09 Å) and 7 Mg at 3.21 to 3.67 Å", "Mg7": "2 Ga at 2.73 and 2.80 Å, 3 Bi (1 at 3.01, 1 at 3.05 and 1 at 3.44 Å) and 6 Mg at 3.29 to 3.50 Å", "Mg8": "1 Ga at 2.75 Å, 4 Bi at 2.94 to 3.38 Å and 5 Mg at 3.26 to 3.52 Å", "Ga1": "8 Mg at 2.73 to 3.20 Å and 1 Bi at 2.95 Å", "Ga2": "7 Mg at 2.76 to 2.90 Å and 1 Bi at 2.96 Å", "Bi1": "1 Ga at 2.96 Å and 7 Mg at 2.98 to 3.50 Å [1 more Mg at 3.82 Å]", "Bi2 and Bi4": "7 Mg at 2.94 to 3.60 Å and 2 Bi at 3.32 to 3.33 Å [more Mg from 3.98 Å]", "Bi3": "1 Ga at 2.95 Å and 8 Mg at 2.98 to 3.64 Å"}, "lowest_mixture_of_other_formulas": [{"formula": "Mg3Bi2", "space_group": "Ia-3", "share_of_atoms": 0.714, "formation_energy_eV_per_atom": -0.324, "structure_is_from": "the Materials Project"}, {"formula": "MgGa", "space_group": "Cmcm", "share_of_atoms": 0.286, "formation_energy_eV_per_atom": -0.173, "structure_is_by_analogy": true}], "energy_above_that_mixture_meV_per_atom": 144}, "notes_on_the_results": {"notes": ["Started from a learned potential's guess instead, DFT relaxes the crystal into another form, which isn't clearly lower.", "No moments survive from a start with parallel spins.", "It has no gap, as the valence and conduction bands overlap, by at least 0.60 eV.", "With spin–orbit coupling it has no gap, as the valence and conduction bands overlap by at least 0.53 eV. Without it there is none, as they overlap by at least 0.60 eV. The two overlaps come from different k-points, so a change in them needn't all be the coupling's."]}, "run_times": {"relaxation_and_ground_state": ["The learned potential PET-MAD, first guess at the structure, which DFT may not use (14 atoms): 19 s on 4 vCPUs (AMD EPYC).", "Our DFT code, r²SCAN single point, 8 runs (14 atoms): from 9 s (96 k-points, light settings) to 33 s (288 k-points) on 16 vCPUs (AMD EPYC), summing to 2.7 min.", "Our DFT code, r²SCAN relaxation, 3 runs (14 atoms): from 14 s (48 k-points, 5 steps) to 37 s (120 k-points, 8 steps) on 16 vCPUs (AMD EPYC), summing to 80 s.", "Our DFT code, r²SCAN single point with band energies, 3 runs (14 atoms, 144 k-points): from 22 s (bands at 45 k-points) to 50 s (bands at 403 k-points) on 16 vCPUs (AMD EPYC), summing to 1.7 min.", "Our DFT code, r²SCAN single point with density of states (14 atoms, 60 k-points, 480-point k-mesh for the density of states): 21 s on 16 vCPUs (AMD EPYC).", "Our DFT code, r²SCAN+SOC single point with density of states (14 atoms, 60 k-points, 480-point k-mesh for the density of states): 90 s on 16 vCPUs (AMD EPYC).", "Our DFT code, r²SCAN+SOC single point with band energies (14 atoms, 60 k-points, bands at 15 k-points): 34 s on 16 vCPUs (AMD EPYC).", "Together these used 2.2 vCPU-hours."]}}